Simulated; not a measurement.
{"subject": "Diffusion of Ir along the coincidence interface of Cu(111) with N-terminated WC-type TaN(0001)", "series": ["Solutes and the host's own atoms diffusing along the coincidence interface of Cu(111) with N-terminated WC-type TaN(0001), in which the moving element changes", "Diffusion of Ir along interfaces of Cu (fcc), in which the liner or cap changes"], "method": "Plane-wave PAW r²SCAN, at a cutoff of 570 eV, with no spin–orbit coupling, zero-point energy, tunnelling or entropy. The periodic cell has 147 sites and one defect, 8.8 Å from its images. Its size is fixed, as are the atoms at its second interface, 14.0 Å away through the Cu and 9.9 Å on the other side. The perfect crystal's cell has 108 sites, and meshes that are about as dense. A learned potential proposed the defect's forms and the hops between them, some of several atoms at once, from 4.5 Å into the Cu, where heights are negative, to 1.0 Å beyond the interface. The guest wasn't tried on the sites of the TaN or inside that, where it may lie lower. An optimiser of ours then relaxed on r²SCAN's forces the forms that might be lowest, and the forms and saddles of the lowest routes, aiming at 0.03 eV/Å, on 6 k-points and with a Gaussian smearing of 0.25 eV. Those runs had no spin. It passed by those of the host's hops that the potential, corrected by the case's DFT results, put about 0.3 eV or more under their route's top. Hops in which atoms pass from site to site in a ring round the cell were left out. Each relaxed hop was traced from end to end, in steps that move no atom by more than about 1 Å, so a short one may have no points but its ends and its top. No frequencies were calculated. Each energy is a single point on 35 k-points, with a search for lower electronic states, extrapolated from a smearing of 0.15 eV. There the program solves a few k-points and interpolates to the rest, and the search's trials take a coarser mesh. The other methods are such single points on r²SCAN's deciding structures, on 35 k-points, scaled to their own volume of Cu: PBEsol (480 eV, lengths × 0.9964) and RPBE (480 eV, lengths × 1.0269). Lengths, charges and moments are r²SCAN's. A route is a chain of hops that carries Ir on without end, at least partly along the named direction, and its migration barrier is its highest point over that defect's lowest form. A guest and its vacancy or extra atom travel together, within about half the cell's width, so routes on which they part are left out. Each activation energy counts from the lowest state in its own cell, so where the interface binds the mover it can have a higher one than the crystal and still carry more. An activation energy adds the cost of forming that defect from the lowest state of Ir in the same cell, with the host's atoms taken from or given to the perfect crystal.", "known_errors": "In random cases without a gap, a second search, twice as hard and on another potential, changed the easiest direction's value by 0.03 eV on average (2% of the mean value), and by over 0.1 eV in 4 of 32, and the other direction's by 0.02 eV on average (1% of the mean value), and by over 0.1 eV in 3 of 32. In tests, mostly of metals' grain boundaries, a new search in a cell of about twice the area changed the easiest direction's value by 0.15 eV on average (8% of the mean value), and by over 0.1 eV in 7 of 12, and the other direction's by 0.13 eV on average (6% of the mean value), and by over 0.1 eV in 3 of 11. One ordered boundary or interface at 0 K isn't a real one, which is more disordered and has many routes.", "lab_check": "This sort missed its lab check, of activation energies along wires' interfaces. Differences between liners or caps were off by 0.39 eV, or 128% of their measured size. Real liners and caps are often amorphous, and ours are crystals.", "clean_interface": {"method": "r²SCAN", "surface_cells_of_wire_and_partner": [4, 3], "angle_between_their_shortest_lattice_vectors_deg": 30.0, "wire_strain_percent": 0, "partner_principal_strains_percent": [-0.6, -0.6], "wire_thickness_A": 14.0, "partner_thickness_A": 9.9, "wire_atoms_in_a_full_layer": 12, "wire_atoms_added_at_the_interface": 0, "wires_outer_layers": [{"atoms": 12, "spacing_from_the_partners_first_layer_A": 1.65}], "pairs_across_the_interface": {"Cu-N": {"shortest_A": 1.88, "within_2.44_A": {"pairs_per_nm2": 31.6, "mean_A": 2.1}}, "Cu-Ta": {"shortest_A": 2.92, "within_3.62_A": {"pairs_per_nm2": 40.6, "mean_A": 3.34}}}, "work_of_parting_one_layer_within_the_wire_J_m2": 3.32, "found_by": "learned potentials' searches over translations and the number of the wire's atoms, with the lowest forms relaxed in r²SCAN. The orientation and termination were chosen, and the interface was kept sharp."}, "in_the_perfect_crystal": [{"defect": "Ir on a site", "searched": {"PET-MAD": {"starts": 5, "forms": 1}, "r²SCAN": {"forms": 1}}, "forms": [{"form": "A", "Ir": {"neighbours_A": {"Cu": [2.56, 2.56, 2.56, 2.56, 2.56, 2.56, 2.56, 2.56, 2.56, 2.56, 2.56, 2.56]}, "next_atom_beyond_those_A": 3.58, "Voronoi_volume_A3": 11.9, "from_the_nearest_Cu_site_A": 0.0, "Bader_charge_e": -0.68}, "over_the_lowest_form_eV": {"r²SCAN": 0.0}}], "lowest_form_over_the_lowest_state_of_Ir_here_eV": {"r²SCAN": 0.0, "PBEsol": 0.0, "RPBE": 0.0}}, {"defect": "Ir in place of Cu, with one Cu vacancy", "searched": {"PET-MAD": {"starts": 20, "forms": 6, "paths": 9}, "r²SCAN": {"forms": 6, "paths": 1}}, "forms": [{"form": "A", "Ir": {"neighbours_A": {"Cu": [2.55, 2.55, 2.55, 2.55, 2.56, 2.56, 2.56, 2.56, 2.56, 2.57, 2.57, 2.57]}, "next_atom_beyond_those_A": 3.58, "Voronoi_volume_A3": 11.8, "from_the_nearest_Cu_site_A": 0.01, "Bader_charge_e": -0.69}, "emptiest_Cu_site_before_it_was_emptied": {"neighbours_A": {"Cu": [2.53, 2.53, 2.53, 2.53, 2.53, 2.53, 2.53, 2.53, 2.53, 2.53, 2.53, 2.53]}, "next_atom_beyond_those_A": 3.58, "Voronoi_volume_A3": 11.4}, "nearest_atom_to_that_site_now_A": 2.49, "Ir_to_that_A": 3.56, "over_the_lowest_form_eV": {"r²SCAN": 0.0}}, {"form": "B", "Ir": {"neighbours_A": {"Cu": [2.56, 2.56, 2.56, 2.56, 2.56, 2.56, 2.56, 2.56, 2.57, 2.57, 2.57, 2.57]}, "next_atom_beyond_those_A": 3.58, "Voronoi_volume_A3": 11.9, "from_the_nearest_Cu_site_A": 0.01, "Bader_charge_e": -0.68}, "emptiest_Cu_site_before_it_was_emptied": {"neighbours_A": {"Cu": [2.53, 2.53, 2.53, 2.53, 2.53, 2.53, 2.53, 2.53, 2.53, 2.53, 2.53, 2.53]}, "next_atom_beyond_those_A": 3.58, "Voronoi_volume_A3": 11.4}, "nearest_atom_to_that_site_now_A": 2.48, "Ir_to_that_A": 6.68, "over_the_lowest_form_eV": {"r²SCAN": 0.03}}, {"form": "C", "Ir": {"neighbours_A": {"Cu": [2.55, 2.55, 2.56, 2.56, 2.56, 2.56, 2.56, 2.56, 2.56, 2.56, 2.57, 2.57]}, "next_atom_beyond_those_A": 3.57, "Voronoi_volume_A3": 11.9, "from_the_nearest_Cu_site_A": 0.01, "Bader_charge_e": -0.68}, "emptiest_Cu_site_before_it_was_emptied": {"neighbours_A": {"Cu": [2.53, 2.53, 2.53, 2.53, 2.53, 2.53, 2.53, 2.53, 2.53, 2.53, 2.53, 2.53]}, "next_atom_beyond_those_A": 3.58, "Voronoi_volume_A3": 11.4}, "nearest_atom_to_that_site_now_A": 2.49, "Ir_to_that_A": 5.65, "over_the_lowest_form_eV": {"r²SCAN": 0.07}}, {"form": "D", "Ir": {"neighbours_A": {"Cu": [2.52, 2.53, 2.53, 2.53, 2.55, 2.55, 2.57, 2.57, 2.58, 2.58, 2.58]}, "next_atom_beyond_those_A": 3.52, "Voronoi_volume_A3": 12.7, "from_the_nearest_Cu_site_A": 0.05, "Bader_charge_e": -0.65}, "emptiest_Cu_site_before_it_was_emptied": {"neighbours_A": {"Cu": [2.53, 2.53, 2.53, 2.53, 2.53, 2.53, 2.53, 2.53, 2.53, 2.53, 2.53, 2.53]}, "next_atom_beyond_those_A": 3.58, "Voronoi_volume_A3": 11.4}, "nearest_atom_to_that_site_now_A": 2.48, "Ir_to_that_A": 2.48, "over_the_lowest_form_eV": {"r²SCAN": 0.12}}], "lowest_form_over_the_lowest_state_of_Ir_here_eV": {"r²SCAN": 1.1, "PBEsol": 1.21, "RPBE": 0.95}, "main_hops": [{"hop": 1, "between_forms": ["D", "D"], "atoms_that_move_A": [["Ir", 2.44]], "Ir_at_the_top": {"neighbours_A": {"Cu": [2.41, 2.42, 2.42, 2.42, 2.71, 2.71, 2.71, 2.71]}, "next_atom_beyond_those_A": 3.29, "Voronoi_volume_A3": 14.8, "Bader_charge_e": -0.54}, "top_over_its_two_ends_eV": {"r²SCAN": [1.42, 1.42]}, "top_over_the_lowest_form_eV": {"r²SCAN": 1.53}}], "lowest_route_in_any_direction": {"hops_in_a_repeat": 4, "repeat_A": 2.53, "highest_hop": 1, "migration_barrier_eV": {"r²SCAN": 1.53, "PBEsol": 1.52, "RPBE": 1.41}}}, {"defect": "Ir as an interstitial, or on a site beside an interstitial Cu atom", "not_calculated": "The learned potential put this defect's forms, and any routes that it found, over 1 eV above another's."}], "at_the_interface": [{"defect": "Ir on a site", "searched": {"PET-MAD": {"starts": 20, "forms": 4}, "r²SCAN": {"forms": 2}}, "forms": [{"form": "A", "Ir": {"height_A": -2.83, "neighbours_A": {"Cu": [2.55, 2.55, 2.55, 2.57, 2.57, 2.57, 2.57, 2.57, 2.57, 2.59, 2.59, 2.59]}, "next_atom_beyond_those_A": 3.45, "Voronoi_volume_A3": 12.0, "from_the_nearest_Cu_site_A": 0.01, "Bader_charge_e": -0.66}, "over_the_lowest_form_eV": {"r²SCAN": 0.0}}, {"form": "B", "Ir": {"height_A": -2.93, "neighbours_A": {"Cu": [2.47, 2.53, 2.53, 2.54, 2.55, 2.55, 2.55, 2.58, 2.58, 2.58, 2.6, 2.64]}, "next_atom_beyond_those_A": 3.53, "Voronoi_volume_A3": 11.8, "from_the_nearest_Cu_site_A": 0.03, "Bader_charge_e": -0.67}, "over_the_lowest_form_eV": {"r²SCAN": 0.1}}], "lowest_form_over_the_lowest_state_of_Ir_here_eV": {"r²SCAN": 0.0, "PBEsol": 0.0, "RPBE": 0.0}}, {"defect": "Ir in place of Cu, with one Cu vacancy", "searched": {"PET-MAD": {"starts": 96, "forms": 64, "paths": 86}, "r²SCAN": {"forms": 15, "paths": 5, "further_tops_looked_at": 1}}, "forms": [{"form": "A", "Ir": {"height_A": -2.8, "neighbours_A": {"Cu": [2.55, 2.56, 2.56, 2.57, 2.57, 2.57, 2.57, 2.58, 2.58, 2.59, 2.6, 2.61]}, "next_atom_beyond_those_A": 3.42, "Voronoi_volume_A3": 12.1, "from_the_nearest_Cu_site_A": 0.06, "Bader_charge_e": -0.66}, "emptiest_Cu_site_before_it_was_emptied": {"height_A": -0.77, "neighbours_A": {"N": [2.13, 2.14]}, "next_atom_beyond_those_A": 2.48, "Voronoi_volume_A3": 10.9}, "nearest_atom_to_that_site_now_A": 2.17, "Ir_to_that_A": 4.29, "over_the_lowest_form_eV": {"r²SCAN": 0.0}}, {"form": "B", "Ir": {"height_A": -2.9, "neighbours_A": {"Cu": [2.47, 2.52, 2.54, 2.54, 2.55, 2.55, 2.57, 2.57, 2.58, 2.58, 2.6, 2.64]}, "next_atom_beyond_those_A": 3.53, "Voronoi_volume_A3": 11.8, "from_the_nearest_Cu_site_A": 0.02, "Bader_charge_e": -0.68}, "emptiest_Cu_site_before_it_was_emptied": {"height_A": -0.77, "neighbours_A": {"N": [2.13, 2.14]}, "next_atom_beyond_those_A": 2.48, "Voronoi_volume_A3": 10.9}, "nearest_atom_to_that_site_now_A": 2.17, "Ir_to_that_A": 3.68, "over_the_lowest_form_eV": {"r²SCAN": 0.06}}, {"form": "C", "Ir": {"height_A": -2.91, "neighbours_A": {"Cu": [2.47, 2.52, 2.53, 2.54, 2.55, 2.55, 2.55, 2.57, 2.58, 2.59, 2.6, 2.63]}, "next_atom_beyond_those_A": 3.52, "Voronoi_volume_A3": 11.8, "from_the_nearest_Cu_site_A": 0.04, "Bader_charge_e": -0.69}, "emptiest_Cu_site_before_it_was_emptied": {"height_A": -0.77, "neighbours_A": {"N": [2.13, 2.14]}, "next_atom_beyond_those_A": 2.48, "Voronoi_volume_A3": 10.9}, "nearest_atom_to_that_site_now_A": 2.17, "Ir_to_that_A": 3.56, "over_the_lowest_form_eV": {"r²SCAN": 0.09}}, {"form": "D", "Ir": {"height_A": -0.73, "neighbours_A": {"N": [2.06, 2.11]}, "next_atom_beyond_those_A": 2.52, "Voronoi_volume_A3": 11.5, "from_the_nearest_Cu_site_A": 0.12, "Bader_charge_e": 0.02}, "emptiest_Cu_site_before_it_was_emptied": {"height_A": -0.77, "neighbours_A": {"N": [2.13, 2.14]}, "next_atom_beyond_those_A": 2.48, "Voronoi_volume_A3": 10.9}, "nearest_atom_to_that_site_now_A": 2.16, "Ir_to_that_A": 2.57, "over_the_lowest_form_eV": {"r²SCAN": 0.43}}, {"form": "E", "Ir": {"height_A": -0.73, "neighbours_A": {"N": [2.09, 2.1]}, "next_atom_beyond_those_A": 2.48, "Voronoi_volume_A3": 11.7, "from_the_nearest_Cu_site_A": 0.06, "Bader_charge_e": 0.02}, "emptiest_Cu_site_before_it_was_emptied": {"height_A": -0.77, "neighbours_A": {"N": [2.13, 2.14]}, "next_atom_beyond_those_A": 2.48, "Voronoi_volume_A3": 10.9}, "nearest_atom_to_that_site_now_A": 2.16, "Ir_to_that_A": 2.52, "over_the_lowest_form_eV": {"r²SCAN": 0.54}}], "lowest_form_over_the_lowest_state_of_Ir_here_eV": {"r²SCAN": 0.39, "PBEsol": 0.49, "RPBE": 0.22}, "main_hops": [{"hop": 1, "between_forms": ["one that isn't listed", "one that isn't listed"], "atoms_that_move_A": [["Ir", 1.72]], "Ir_at_the_top": {"height_A": -0.75, "neighbours_A": {"N": [1.98]}, "next_atom_beyond_those_A": 2.39, "Voronoi_volume_A3": 12.8, "Bader_charge_e": 0.09}, "top_over_the_lowest_form_eV": {"r²SCAN": 1.43}}, {"hop": 2, "between_forms": ["E", "one that isn't listed"], "atoms_that_move_A": [["Cu", 2.47]], "Cu_at_the_top": {"height_A": -0.76, "neighbours_A": {"N": [1.98, 2.37], "Cu": [2.26, 2.42, 2.63, 2.66], "Ir": [2.44]}, "next_atom_beyond_those_A": 2.93, "Voronoi_volume_A3": 12.8, "Bader_charge_e": 0.43}, "top_over_the_lowest_form_eV": {"r²SCAN": 1.5}}, {"hop": 3, "between_forms": ["D", "E"], "atoms_that_move_A": [["Ir", 2.56]], "Ir_at_the_top": {"height_A": -1.02, "neighbours_A": {"N": [1.93]}, "next_atom_beyond_those_A": 2.37, "Voronoi_volume_A3": 13.5, "Bader_charge_e": -0.11}, "top_over_its_two_ends_eV": {"r²SCAN": [1.12, 1.01]}, "top_over_the_lowest_form_eV": {"r²SCAN": 1.55}}], "lowest_route_along_[-101]": {"hops_in_a_repeat": 8, "repeat_A": {"[-101]": 2.53, "[1-21]": 4.38}, "highest_hop": 3, "migration_barrier_eV": {"r²SCAN": 1.55, "PBEsol": 1.55, "RPBE": 1.3}}, "lowest_route_along_[1-21]": {"hops_in_a_repeat": 8, "repeat_A": {"[-101]": 2.53, "[1-21]": 4.38}, "highest_hop": 3, "migration_barrier_eV": {"r²SCAN": 1.55, "PBEsol": 1.55, "RPBE": 1.3}}}, {"defect": "Ir as an interstitial, or on a site beside an interstitial Cu atom", "not_calculated": "The learned potential put this defect's forms, and any routes that it found, over 1 eV above another's."}], "result": {"in the perfect crystal": {"carried_in_r²SCAN_by": "Ir in place of Cu, with one Cu vacancy", "activation_energy_eV": {"r²SCAN": 2.64, "PBEsol": 2.73, "RPBE": 2.36}}, "along [-101]": {"carried_in_r²SCAN_by": "Ir in place of Cu, with one Cu vacancy", "activation_energy_eV": {"r²SCAN": 1.94, "PBEsol": 2.04, "RPBE": 1.52}}, "along [1-21]": {"carried_in_r²SCAN_by": "Ir in place of Cu, with one Cu vacancy", "activation_energy_eV": {"r²SCAN": 1.94, "PBEsol": 2.04, "RPBE": 1.52}}, "segregation_energy_eV_negative_if_bound": {"r²SCAN": 0.03, "PBEsol": 0.03, "RPBE": 0.02}, "easiest_top_over_the_lowest_state_in_the_perfect_crystal_eV": {"r²SCAN": 1.97, "PBEsol": 2.07, "RPBE": 1.54}, "easiest_direction_less_the_perfect_crystal_eV": {"r²SCAN": -0.7, "PBEsol": -0.69, "RPBE": -0.84}, "agreement": "The methods agree on the sign. In r²SCAN, PBEsol and RPBE the activation energy is lower along the interface. They span 0.15 eV, or 18% of the largest.", "with_the_segregation_energy_counted": {"about": "That difference plus the segregation energy is the change in the activation energy of the flux of Ir, while it's dilute and in equilibrium with the perfect crystal. A strongly bound one soon fills its sites, and then gains less.", "easiest_direction_less_the_perfect_crystal_eV": {"r²SCAN": -0.67, "PBEsol": -0.66, "RPBE": -0.82}, "agreement": "The methods agree on the sign. In r²SCAN, PBEsol and RPBE that flux has a lower activation energy along the interface. They span 0.16 eV, or 20% of the largest."}, "log10_rates": {"about": "The common logarithm of (kT/h) exp(−E/kT), per second, with that activation energy as E. The prefactor is assumed, and entropies and correlation are left out, so it may be off by a few powers of ten.", "at_100_C": {"easiest direction": {"r²SCAN": -13.3, "PBEsol": -14.7, "RPBE": -7.6, "spread": 7.1}, "perfect crystal": {"r²SCAN": -22.8, "PBEsol": -24.0, "RPBE": -19.0, "spread": 5.0}}, "at_400_C": {"easiest direction": {"r²SCAN": -1.4, "PBEsol": -2.1, "RPBE": 1.8, "spread": 3.9}, "perfect crystal": {"r²SCAN": -6.6, "PBEsol": -7.3, "RPBE": -4.5, "spread": 2.8}}}}, "structures": {"of": "Ir in place of Cu, with one Cu vacancy, at the interface, relaxed in r²SCAN", "cell_A": [[7.5849, 4.3791, 0.0], [-7.5849, 4.3791, 0.0], [0.0, 0.0, 23.9352]], "interface_at_z_A": 11.97, "symbols": "Ta Ta Ta N N N Ta Ta Ta N N N Ta Ta Ta N N N Cu Cu Cu Cu Cu Cu Cu Cu Cu Cu Cu Cu N N N Ta Ta Ta N N N Ta Ta Ta N N N N N N Ta Ta Ta N N N Ta Ta Ta N N N N N N Ta Ta Ta N N N Ta Ta Ta N N N Cu Cu Cu Cu Cu Cu Cu Cu Cu Cu Cu Cu Cu Cu Cu Cu Cu Cu Cu Cu Cu Cu Cu Cu Cu Cu Cu Cu Cu Cu Cu Cu Cu Cu Cu Cu Cu Cu Cu Cu Cu Cu Cu Cu Cu Cu Cu Cu Cu Cu Cu Cu Cu Cu Cu Cu Cu Cu Cu Cu Cu Cu Cu Cu Cu Cu Cu Cu Cu Cu Ir", "lowest_form_A": [[-1.68, 2.92, 19.83], [3.37, 0.01, 19.83], [0.84, 1.46, 19.83], [1.68, 2.92, 20.98], [1.68, 0.0, 21.09], [-0.84, 1.46, 21.1], [-4.21, 7.3, 19.83], [0.84, 4.39, 19.83], [-1.69, 5.84, 19.83], [-0.84, 7.3, 20.98], [-0.84, 4.38, 21.09], [-3.37, 5.84, 21.1], [0.85, 7.3, 19.83], [5.9, 4.39, 19.83], [3.37, 5.84, 19.83], [4.21, 7.3, 20.98], [4.21, 4.38, 21.09], [1.68, 5.84, 21.1], [1.68, 2.92, 22.86], [2.97, 0.68, 22.65], [0.45, 0.78, 22.65], [-0.9, 2.92, 22.65], [-0.84, 7.3, 22.86], [0.45, 5.06, 22.65], [-2.08, 5.16, 22.65], [-3.43, 7.3, 22.65], [4.21, 7.3, 22.86], [5.5, 5.06, 22.65], [2.98, 5.16, 22.65], [1.63, 7.3, 22.65], [1.69, 2.92, 12.86], [1.68, 0.01, 12.75], [-0.84, 1.46, 12.78], [-1.68, 2.92, 14.02], [3.37, 0.01, 14.02], [0.85, 1.46, 14.02], [1.69, 2.92, 15.5], [1.69, -0.0, 15.5], [-0.84, 1.46, 15.51], [3.37, 2.92, 16.92], [3.37, 0.0, 16.92], [0.84, 1.46, 16.92], [1.68, 2.92, 18.34], [1.68, 0.0, 18.34], [-0.84, 1.46, 18.34], [-0.84, 7.3, 12.86], [-0.87, 4.36, 12.76], [-3.37, 5.85, 12.76], [-4.21, 7.3, 14.02], [0.84, 4.4, 13.97], [-1.68, 5.83, 14.01], [-0.84, 7.3, 15.51], [-0.84, 4.38, 15.5], [-3.37, 5.84, 15.5], [0.84, 7.3, 16.92], [0.84, 4.38, 16.91], [-1.68, 5.84, 16.92], [-0.84, 7.3, 18.34], [-0.84, 4.38, 18.34], [-3.37, 5.84, 18.34], [4.22, 7.3, 12.88], [4.22, 4.38, 12.76], [1.72, 5.85, 12.77], [0.85, 7.29, 14.0], [5.9, 4.38, 14.02], [3.37, 5.83, 14.02], [4.21, 7.3, 15.52], [4.22, 4.38, 15.5], [1.69, 5.84, 15.5], [5.9, 7.3, 16.93], [5.9, 4.38, 16.92], [3.37, 5.84, 16.92], [4.21, 7.3, 18.34], [4.21, 4.38, 18.34], [1.68, 5.84, 18.34], [2.95, 2.18, 0.84], [4.22, 0.02, 0.84], [1.68, 0.01, 0.78], [0.4, 2.2, 0.84], [-0.85, 1.48, 2.91], [-2.11, 3.67, 2.89], [0.41, 3.67, 2.89], [1.68, 1.47, 2.89], [0.42, 0.75, 4.95], [-0.85, 2.94, 4.96], [1.68, 2.94, 4.96], [2.94, 0.76, 4.96], [1.68, 0.04, 7.01], [0.42, 2.22, 7.01], [2.95, 2.22, 7.03], [4.2, 0.04, 7.04], [0.4, 3.73, 9.06], [1.71, 1.49, 9.1], [-2.12, 3.74, 9.09], [1.63, 3.01, 11.0], [2.99, 0.68, 11.21], [0.47, 0.8, 11.25], [-0.86, 3.06, 11.24], [0.42, 6.56, 0.84], [1.7, 4.4, 0.84], [-0.85, 4.39, 0.78], [-2.13, 6.58, 0.84], [-3.38, 5.85, 2.91], [-4.64, 8.04, 2.88], [-2.12, 8.05, 2.89], [-0.86, 5.85, 2.89], [-2.12, 5.13, 4.96], [-3.38, 7.33, 4.96], [-0.85, 7.32, 4.96], [0.41, 5.13, 4.96], [-0.85, 4.42, 7.01], [-2.12, 6.6, 7.02], [0.42, 6.6, 7.03], [1.68, 4.42, 7.03], [-2.15, 8.05, 9.08], [-0.84, 5.87, 9.07], [-3.38, 5.87, 9.15], [-4.65, 8.09, 9.08], [-0.86, 7.34, 10.99], [-2.04, 5.21, 11.22], [-3.48, 7.32, 11.2], [5.48, 6.56, 0.84], [6.75, 4.4, 0.84], [4.21, 4.39, 0.78], [2.92, 6.58, 0.84], [1.68, 5.86, 2.92], [0.42, 8.04, 2.89], [2.94, 8.05, 2.89], [4.2, 5.85, 2.89], [2.95, 5.14, 4.96], [1.68, 7.33, 4.96], [4.21, 7.33, 4.95], [5.47, 5.14, 4.95], [4.2, 4.41, 7.01], [2.94, 6.6, 7.02], [5.46, 6.61, 7.02], [6.73, 4.41, 7.02], [2.91, 8.05, 9.09], [4.17, 5.85, 9.09], [1.66, 5.87, 9.14], [0.44, 8.06, 9.09], [4.21, 7.31, 11.0], [5.45, 5.09, 11.25], [2.87, 5.18, 11.22], [1.59, 7.25, 11.22], [-0.85, 1.51, 9.17]], "top_of_the_easiest_route_A": [[-1.68, 2.92, 19.83], [3.37, 0.01, 19.83], [0.84, 1.46, 19.83], [1.68, 2.92, 20.98], [1.68, 0.0, 21.09], [-0.84, 1.46, 21.1], [-4.21, 7.3, 19.83], [0.84, 4.39, 19.83], [-1.69, 5.84, 19.83], [-0.84, 7.3, 20.98], [-0.84, 4.38, 21.09], [-3.37, 5.84, 21.1], [0.85, 7.3, 19.83], [5.9, 4.39, 19.83], [3.37, 5.84, 19.83], [4.21, 7.3, 20.98], [4.21, 4.38, 21.09], [1.68, 5.84, 21.1], [1.68, 2.92, 22.86], [2.97, 0.68, 22.65], [0.45, 0.78, 22.65], [-0.9, 2.92, 22.65], [-0.84, 7.3, 22.86], [0.45, 5.06, 22.65], [-2.08, 5.16, 22.65], [-3.43, 7.3, 22.65], [4.21, 7.3, 22.86], [5.5, 5.06, 22.65], [2.98, 5.16, 22.65], [1.63, 7.3, 22.65], [1.7, 2.94, 12.84], [1.69, 0.01, 12.84], [-0.9, 1.49, 12.78], [-1.68, 2.93, 14.03], [3.39, 0.03, 14.01], [0.82, 1.48, 13.98], [1.69, 2.92, 15.5], [1.69, 0.01, 15.5], [-0.84, 1.46, 15.51], [3.37, 2.92, 16.92], [3.37, 0.0, 16.92], [0.84, 1.46, 16.92], [1.68, 2.92, 18.34], [1.68, 0.0, 18.34], [-0.84, 1.46, 18.34], [-0.86, 7.32, 12.88], [-0.85, 4.38, 12.78], [-3.33, 5.87, 12.79], [-4.21, 7.31, 14.01], [0.84, 4.38, 14.03], [-1.68, 5.84, 14.03], [-0.84, 7.31, 15.52], [-0.84, 4.38, 15.52], [-3.37, 5.84, 15.51], [0.84, 7.3, 16.93], [0.84, 4.38, 16.93], [-1.68, 5.84, 16.93], [-0.84, 7.3, 18.34], [-0.84, 4.38, 18.35], [-3.37, 5.84, 18.34], [4.21, 7.31, 12.87], [4.21, 4.4, 12.76], [1.67, 5.83, 12.8], [0.84, 7.3, 14.02], [5.9, 4.39, 14.01], [3.37, 5.84, 14.01], [4.21, 7.3, 15.52], [4.21, 4.38, 15.5], [1.69, 5.84, 15.51], [5.9, 7.3, 16.93], [5.9, 4.38, 16.93], [3.37, 5.84, 16.92], [4.21, 7.3, 18.34], [4.21, 4.38, 18.34], [1.69, 5.84, 18.34], [2.95, 2.16, 0.83], [4.22, 0.01, 0.84], [1.68, -0.01, 0.77], [0.39, 2.19, 0.83], [-0.86, 1.45, 2.89], [-2.12, 3.64, 2.88], [0.4, 3.64, 2.87], [1.67, 1.43, 2.86], [0.4, 0.7, 4.92], [-0.87, 2.91, 4.93], [1.68, 2.89, 4.9], [2.94, 0.7, 4.92], [1.67, -0.04, 6.93], [0.36, 2.17, 6.92], [2.99, 2.18, 6.93], [4.2, -0.03, 7.03], [0.35, 3.59, 9.02], [1.68, 1.52, 8.81], [-0.79, 1.38, 9.2], [-2.12, 3.62, 9.11], [1.63, 2.83, 10.94], [-1.03, 2.8, 11.23], [0.42, 6.54, 0.84], [1.7, 4.39, 0.84], [-0.85, 4.37, 0.77], [-2.13, 6.57, 0.84], [-3.38, 5.83, 2.89], [-4.63, 8.01, 2.87], [-2.11, 8.03, 2.88], [-0.86, 5.82, 2.88], [-2.12, 5.1, 4.96], [-3.36, 7.29, 4.93], [-0.85, 7.28, 4.95], [0.41, 5.08, 4.94], [-0.87, 4.36, 6.99], [-2.12, 6.54, 7.04], [0.41, 6.52, 7.01], [1.67, 4.31, 6.97], [-2.15, 7.97, 9.11], [-0.88, 5.78, 9.1], [-3.45, 5.75, 9.18], [-4.61, 7.99, 9.04], [-0.76, 7.32, 11.01], [0.32, 4.84, 11.16], [-2.13, 5.16, 11.24], [-3.46, 7.15, 11.21], [5.48, 6.54, 0.84], [6.75, 4.39, 0.84], [4.21, 4.37, 0.77], [2.92, 6.56, 0.84], [1.68, 5.82, 2.89], [0.42, 8.01, 2.87], [2.94, 8.01, 2.87], [4.2, 5.82, 2.88], [2.95, 5.08, 4.94], [1.68, 7.26, 4.93], [4.2, 7.28, 4.95], [5.47, 5.1, 4.96], [4.22, 4.36, 7.01], [2.95, 6.51, 7.0], [5.47, 6.54, 7.05], [6.73, 4.35, 7.04], [2.86, 7.97, 9.0], [4.25, 5.81, 9.13], [1.67, 5.69, 9.03], [0.43, 7.98, 9.03], [3.99, 7.48, 11.02], [5.54, 5.0, 11.24], [3.07, 4.96, 11.16], [1.6, 6.78, 11.12], [1.66, 0.38, 10.94]]}, "run_times": ["search for forms and paths on the learned potential PET-MAD, 12 runs (107 to 147 atoms): 2 to 4,444 s each on 8 vCPUs (AMD EPYC, Intel Xeon).", "search for forms and paths on the learned potential PET-MAD, 2 runs (146 to 148 atoms): 727 to 6,028 s each on 16 vCPUs (AMD EPYC).", "force constants on the learned potential PET-MAD, from which DFT's optimiser starts, 6 runs (146 to 147 atoms): 100 to 278 s each on 8 vCPUs (AMD EPYC, Intel Xeon).", "r²SCAN relaxations of forms, paths and saddles in the DFT code, 7 runs (146 to 147 atoms): 39 to 138 s each on one H100.", "r²SCAN single point, with a search for lower electronic states, in the DFT code, 17 runs (107 to 147 atoms): 41 to 82 s each on one H100.", "PBEsol stresses of the perfect crystal, for its lattice, in the DFT code (1 atoms): 4 s on 16 vCPUs (AMD EPYC).", "PBEsol single point, with a search for lower electronic states, in the DFT code, 9 runs (107 to 147 atoms): 26 to 48 s each on one H100.", "RPBE stresses of the perfect crystal, for its lattice, in the DFT code (1 atoms): 5 s on 16 vCPUs (AMD EPYC).", "RPBE single point, with a search for lower electronic states, in the DFT code, 9 runs (107 to 147 atoms): 26 to 43 s each on one H100.", "PBEsol single point, with a search for lower electronic states, in the DFT code (147 atoms): 477 s on 16 vCPUs (AMD EPYC).", "RPBE single point, with a search for lower electronic states, in the DFT code (147 atoms): 590 s on 16 vCPUs (AMD EPYC).", "r²SCAN relaxations of forms, paths and saddles in the DFT code, 7 runs (107 to 108 atoms): 283 to 563 s each on 8 vCPUs (AMD EPYC 9755).", "r²SCAN single point, with a search for lower electronic states, in the DFT code (108 atoms): 474 s on 16 vCPUs (AMD EPYC)."]}